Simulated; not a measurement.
{"formula": "Sr2LaMoO6", "space_group": "P2_1/c", "property": "lattice thermal conductivity", "of": {"temperature_K": 600}, "method": {"name": "the phonons' Boltzmann equation with three-phonon, four-phonon and isotope scattering but none by spins, and wave-like tunnelling between branches, on forces from r²SCAN+U", "program": "The DFT code, phono3py 4.13 and FourPhonon 1.3, with our own scripts for the force constants", "known_error": "Our test against measurement left out runs that failed such a check."}, "notes": ["The crystal is taken as perfectly ordered, and any mixing of its elements on one kind of site, as in a solid solution, would usually lower the conductivity, and greatly if their masses differ widely.", "Wavevectors q are in the reciprocal axes of the conventional cell.", "The remaining notes are on the crystal's structure and ground state.", "The gap in r²SCAN+U may be too narrow, but a U on Mo or W can also open a gap in a crystal that is really a metal.", "r²SCAN+U can choose the wrong magnetic order, or give one to a crystal that really has none.", "A U can give moments to a compound with one d electron that really has none, as it does the metal SrVO₃, and VO₂, whose ions really pair."], "caution": "Some of these results are doubtful; see the notes after them.", "values": {"conductivity_W_per_m_K": null}, "structure": {"cell": {"a": 5.903, "b": 6.074, "c": 10.156, "beta": 125.03}, "sites": [["Sr", "4e", 0.2688, 0.0461, 0.749], ["La", "2a", 0, 0, 0], ["Mo", "2d", 0.5, 0, 0.5], ["O", "4e", 0.1809, 0.0362, 0.2827], ["O", "4e", 0.281, 0.6928, 0.0503], ["O", "4e", 0.3756, 0.2311, 0.0623]], "relaxed_in": "r²SCAN+U (U = 2.7 eV on Mo)", "starting_structure": "a calculated one from the Alexandria database"}, "ground_state": {"method": "r²SCAN+U", "program": "dft", "energy_above_hull_meV_per_atom": 47, "magnetic_order": "antiferromagnetic"}, "notes_on_the_results": {"notes": ["Those differ slightly, which adds to the error of any difference between the runs, and can by itself fail a check.", "The conductivity isn't settled, since the fitted force constants miss the cubic forces by 29.1%, where the limit is 25%. That is a failure of the fit, which in a magnet or a metal can come of the electrons changing their state as the atoms move.", "Its phonons' widths are on average 11.1% of their frequencies, where we trust this perturbation theory only up to 8%. The solution itself came to 1.34 W/(m K), as a mean over directions. That and the figures below may be far off, and count as no values. In our tests, crystals that were too anharmonic mostly came out at 0.4 to 0.9 times their measured conductivities, but CuI at 4 times. The force constants were fitted to the forces in 36 randomly displaced supercells, with Born charges found by perturbation theory with PBEsol+U, on the crystal as relaxed in that, with a U of 4.38 eV on Mo.", "By direction, the solution came to 1.37 W/(m K) along a, 1.21 along b and 1.42 along c.", "The forces are those of the antiferromagnetic state that was calculated, at 0 K. Its spins or orbitals then have less symmetry than the crystal, so the fit averages the force constants over their domains, and misses the harmonic forces by 0.6%. Heat that the spins carry is left out, and so is their scattering of phonons. That scattering would lower the lattice's part, above all where the spins are disordered. In our test at 300 K, MnF₂, MnO and MnTe, and NiO and Fe₂O₃ with a U, came out at 0.7 to 1.4 times their measured conductivities, but Cr₂O₃ at 3.4 times.", "The heat capacity is 2.65 MJ/(m³ K). In displacements as large as classical thermal motion's, the cubic forces are 25% of the harmonic ones. The strongest bonds set that figure, which says little of a loosely held atom. Over all the modes, most of which carry little heat, the phonons' widths are on average 11.1% of their frequencies. Four-phonon collisions make 17% of the scattering of those that carry the heat.", "Half of the heat is carried by phonons below 52 cm⁻¹, and nine tenths below 208, in a spectrum that reaches 741. Half is carried by free paths of over 3.6 nm, in modes that hold 0.72% of the heat capacity. Half is carried by phonons that are faster than 2.5 km/s, and half by those that live longer than 1.4 ps. These medians follow whichever modes still carry the heat, so more scattering can raise them.", "By frequency, in steps of 50 cm⁻¹ from zero, the shares of the heat are 49, 24, 13, 5, 2, 1, 1, 1 and 1%, with 4% above 450. By branch, counted from the lowest at each wavevector, the first 6 carry 19, 21, 20, 4, 2 and 2%, and the other 54 together 31%.", "These are the 8 modes with the largest shares of the heat on this mesh of 315 wavevectors, each with its number of equivalent wavevectors, its frequency, speed and lifetime, and their joint share: branch 3 at q = (1/9, 0, −1/5), ×2, 42 cm⁻¹, 5.6 km/s, 6.9 ps, 5.0%; branch 3 at q = (0, 1/7, 0), ×2, 46 cm⁻¹, 5.7 km/s, 3.8 ps, 3.4%; branch 3 at q = (0, 0, 1/5), ×2, 47 cm⁻¹, 5.5 km/s, 4.3 ps, 3.2%; branch 3 at q = (1/9, 1/7, −1/5), ×4, 61 cm⁻¹, 5.1 km/s, 2.0 ps, 2.4%; branch 1 at q = (1/9, 0, 0), ×2, 22 cm⁻¹, 3.4 km/s, 8.2 ps, 2.4%; branch 2 at q = (0, 1/7, 0), ×2, 28 cm⁻¹, 3.3 km/s, 7.3 ps, 2.2%; branch 2 at q = (1/9, 0, −1/5), ×2, 24 cm⁻¹, 3.2 km/s, 9.2 ps, 2.1%; branch 2 at q = (1/9, 1/7, −1/5), ×4, 36 cm⁻¹, 3.3 km/s, 4.4 ps, 2.1%. The modes nearest Γ also stand for the longer waves that the mesh misses, so their shares, and those of the lowest frequencies, depend on the mesh. The four-phonon rates are sampled at random, so the lifetime and share of a mode that is scattered mostly that way can be far off.", "It would be 11% higher without four-phonon scattering, the same with one isotope of each element, and the same by relaxation times. Tunnelling between modes gives 53% of it, or 0.71 W/(m K), which is left out of the shares of the heat above. Our own correction for the longest sound waves, which phono3py's mesh samples poorly, gives 8% of the conductivity. In grains of 100 nm, whose walls scatter every phonon, it is 1.28 W/(m K), or 96% as much. That includes 0.71 W/(m K) of tunnelling, which was calculated again with the walls' scattering added to the modes' widths. Of the heat in those grains, tunnelling aside, half is carried below 59 cm⁻¹ and nine tenths below 242, and the lowest three branches carry 57%. With tunnelling, the conductivity within such a grain is 1.30 W/(m K) along a, 1.16 along b and 1.34 along c. Tunnelling isn't calculated again for the mean values without four-phonon scattering and with one isotope of each element, but is held at 0.71 W/(m K).", "By the fitted force constants, the lowest optical mode at Γ is 69 cm⁻¹, with 46% of its kinetic energy on Sr, 20% on La, 17% on Mo and 16% on O; and the lowest mode of the waves that double the cell, at q = (1/2, 0, 0), is 18 cm⁻¹, with 40% of its kinetic energy on La, 37% on Sr and 23% on O. Under 40 cm⁻¹ the fit can be off by tens of cm⁻¹, and can hide a weak instability. A mode can be low because its atoms are heavy, so these shares needn't show which atom is held most loosely.", "At 600 K its phonons are strongly damped. Heat then also shifts their frequencies, which is left out, and can change the value by a third or more.", "A separate calculation of its harmonic spectrum, by frozen waves, found no imaginary mode at its own wavevectors."]}, "run_times": {"this_property": ["Drawing of randomly displaced supercells: 2 s on 4 vCPUs (AMD EPYC).", "r²SCAN+U single point, 38 runs (spin-polarised): from 2.6 min (120 atoms, 4 k-points) to 33 min (200 atoms, 4 k-points) on 16 vCPUs, summing to 4.8 h.", "r²SCAN+U single point, with its SCF unconverged (160 atoms, 2 k-points, spin-polarised): 21 min on 16 vCPUs (Intel Xeon).", "r²SCAN+U single point, 2 runs (spin-polarised): 11 min (120 atoms, 4 k-points) and 35 min (160 atoms, 2 k-points) on 32 vCPUs.", "PBEsol+U single point, 3 runs (40 atoms, spin-polarised): from 20 s (16 k-points) to 79 s (90 k-points) on 16 vCPUs (Intel Xeon), summing to 2.1 min.", "PBEsol+U search for the lowest filling of the orbitals (40 atoms, 4 k-points, spin-polarised, light settings): 6.2 min on 4 vCPUs (Intel Xeon).", "PBEsol+U relaxation (40 atoms, 16 k-points, spin-polarised, 8 steps): 78 s on 16 vCPUs (Intel Xeon).", "PBEsol+U single point with band energies, 2 runs (40 atoms, 90 k-points, spin-polarised): 1.8 min (bands at 36 k-points) and 2.7 min (bands at 79 k-points) on 16 vCPUs (Intel Xeon).", "PBEsol+U DFPT permittivity and Born charges with their ground state (40 atoms, 36 k-points, further k-points of its own for the field's response, spin-polarised): 6.2 min on 16 vCPUs (Intel Xeon).", "phono3py and FourPhonon, phonon Boltzmann transport with three-phonon scattering and randomly sampled four-phonon processes, after a fit of force constants to given forces (20 atoms, 315 three-phonon q-points): 4.5 min on 16 vCPUs (AMD EPYC).", "Together these used 112 vCPU-hours."]}}